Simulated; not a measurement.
{"formula": "Rb3AlCl6", "space_group": "P2_1/c", "property": "band gap", "method": {"name": "HSE06, without phonons or spin–orbit coupling, but for the values that name the coupling", "program": "dft"}, "notes": ["Coordinates of k are in the reciprocal axes of the conventional cell."], "values": {"band_gap_eV": 6.21, "gap_type": "indirect", "valence_top_at": "zone-boundary point k = (0, 0.5, 0.5)", "conduction_bottom_at": "Γ", "least_direct_gap_eV": 6.31, "least_direct_gap_at": "Γ", "band_gap_with_spin_orbit_eV": 6.2}, "structure": {"cell": {"a": 7.296, "b": 7.681, "c": 12.832, "beta": 124.59}, "sites": [["Rb", "2a", 0, 0, 0], ["Rb", "4e", 0.2742, 0.0666, 0.7529], ["Al", "2d", 0.5, 0, 0.5], ["Cl", "4e", 0.2045, 0.0214, 0.2881], ["Cl", "4e", 0.2752, 0.662, 0.0401], ["Cl", "4e", 0.3869, 0.2408, 0.0452]], "relaxed_in": "r²SCAN+rVV10", "starting_structure": "a calculated one from the Alexandria database"}, "ground_state": {"method": "r²SCAN+rVV10", "program": "dft", "energy_above_hull_meV_per_atom": 26, "band_gap_eV": 5.47, "magnetic_order": "none"}, "notes_on_the_results": {"notes": ["The gap with spin–orbit coupling is HSE06's, less the 0.01 eV that the coupling takes from the gap in r²SCAN on this structure."], "on_the_method": {"known_error": "In our tests on 19 halides to which it gave over 6 eV, HSE06 was 2 eV narrower than the measured gap on average."}}, "run_times": {"this_property": ["HSE06 single point with band energies (20 atoms, 8 k-points, bands at 5 k-points): 33 s on 16 vCPUs (Intel Xeon).", "r²SCAN single point (20 atoms, 24 k-points): 14 s on 4 vCPUs (Intel Xeon).", "r²SCAN single point (20 atoms, 72 k-points): 11 s on 16 vCPUs (Intel Xeon).", "r²SCAN single point with band energies, 2 runs (20 atoms, 24 k-points): 11 s (bands at 35 k-points) and 16 s (bands at 54 k-points) on 16 vCPUs (Intel Xeon).", "r²SCAN+SOC single point with band energies (20 atoms, 24 k-points, with a search for the band edges over many further k-points): 39 s on 16 vCPUs (Intel Xeon).", "Together these used 30 vCPU-minutes.", "Of these, the runs added for a study of the band edges with spin–orbit coupling (methods run: r²SCAN, r²SCAN+SOC) used 21 vCPU-minutes.", "A calculation may also rest on runs that weren't added for it."]}}